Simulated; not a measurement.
{"formula": "TaMoNi6", "space_group": "Pmm2", "property": "electric field gradients and quadrupole couplings", "method": {"name": "r²SCAN", "program": "our DFT code", "known_error": "In our tests on 74 crystals, 83 quadrupole couplings of various elements lay typically 10% from the measured ones, and within 25% four times in five, though small ones can be far off."}, "notes": ["The gradients are for atoms at rest. Vzz is the tensor's principal value of largest size. A coupling is the size of eQVzz/h, for the isotope's tabulated quadrupole moment Q (Stone, IAEA, INDC(NDS)-0833, 2021). A site's number counts its element's sites in the structure's order.", "Spin–orbit coupling is left out, which can move the gradients at and beside Ta. In our tests it moved some heavy elements' by next to nothing, and Bi's in Bi₂Se₃ by over half.", "The gradient at Ni1, Ni2, Ni3 and Ni4 is less sure than the known error says. In our repeats of gradients over 0.3 × 10²¹ V/m² that passed our other checks, our DFT code's and VASP's sizes differed by over a quarter at 17 of 48 sites of Ni and 12 of 44 of Ir, against 4% of all others."], "caution": "Some of these results are doubtful; see the notes after them.", "structure": {"cell": {"a": 4.207, "b": 5.017, "c": 4.457}, "sites": [["Ta", "1a", 0, 0, 0], ["Mo", "1d", 0.5, 0.5, 0.3048], ["Ni", "1b", 0, 0.5, 0.9867], ["Ni", "1c", 0.5, 0, 0.3323], ["Ni", "2g", 0, 0.2552, 0.4932], ["Ni", "2h", 0.5, 0.2541, 0.8106]], "relaxed_in": "r²SCAN", "starting_structure": "a calculated one from the Materials Project"}, "values": {"sites": {"Ta": {"Vzz_1e21_V_per_m2": 7.81, "asymmetry": 0.07, "isotope": "181Ta", "quadrupole_coupling_size_MHz": 599, "highest_NQR_line_MHz": 128}, "Mo": {"Vzz_1e21_V_per_m2": -3.08, "asymmetry": 0.87, "Vzz_axis": "along a", "isotope": "95Mo", "quadrupole_coupling_size_MHz": 1.64, "highest_NQR_line_MHz": 0.443}, "Ni1": {"Vzz_1e21_V_per_m2": 5.08, "asymmetry": 0.51, "isotope": "61Ni", "quadrupole_coupling_size_MHz": 19.9, "highest_NQR_line_MHz": 10.4}, "Ni2": {"Vzz_1e21_V_per_m2": 4.44, "asymmetry": 0.06, "isotope": "61Ni", "quadrupole_coupling_size_MHz": 17.4, "highest_NQR_line_MHz": 8.7}, "Ni3": {"Vzz_1e21_V_per_m2": 0.67, "asymmetry": 0.3, "isotope": "61Ni", "quadrupole_coupling_size_MHz": 2.61, "highest_NQR_line_MHz": 1.32}, "Ni4": {"Vzz_1e21_V_per_m2": 1.49, "asymmetry": 0.91, "isotope": "61Ni", "quadrupole_coupling_size_MHz": 5.82, "highest_NQR_line_MHz": 3.29}}}, "ground_state": {"method": "r²SCAN", "program": "our DFT code", "energy_above_hull_meV_per_atom": 0, "magnetic_order": "none"}, "notes_on_the_results": {"notes": ["By Löwdin's projections, Mo's d orbitals hold 5.45 electrons, and dxy + dx²−y² − (dxz + dyz)/2 − dz² is −0.02, with z along the axis of Vzz. These counts move charge from anions to cations, so they compare only between sites with like neighbours, and to about 0.03 electron. A positive imbalance makes Vzz more positive, but uneven p orbitals, which aren't counted, often outweigh it.", "At Ta, Ni1, Ni2, Ni3 and Ni4, a coarser mesh of k-points may change the gradient by up to a quarter, or by 0.04 × 10²¹ V/m² where it is small.", "Where the asymmetry is near 1, Vzz's sign and axis say little."]}, "run_times": {"this_property": ["Our DFT code, r²SCAN single point with electric field gradients, 2 runs (8 atoms): 36 s (1,980 k-points) and 63 s (4,004 k-points) on 16 vCPUs (AMD EPYC).", "Our DFT code, r²SCAN single point (8 atoms, 896 k-points): 89 s on 4 vCPUs (AMD EPYC).", "Together these used 32 vCPU-minutes."]}}